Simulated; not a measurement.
{"formula": "CaCu2O4", "space_group": "I4_1/a", "property": "surface energy and band edges", "of": {"face": "(2 1 1)", "terminations": ["CaO, with O at 0.12 Å beneath it as cut", "O, with Cu at 0.57 Å beneath it as cut"]}, "method": {"name": "r²SCAN on a slab", "program": "dft"}, "notes": ["The cut breaks 12.9 Ca–O (2.42 to 2.46 Å) and 6.4 Cu–O (1.83 Å) bonds per nm², for the two new faces together.", "The slab's two sides differ, so its energy and stress are their means, and any pair of numbers is in the order of the terminations.", "The slab is bare and stoichiometric. A learned potential (PET-OMat) chose its cut.", "The remaining notes are on the crystal's structure and ground state.", "In our tests on oxides and fluorides of Cu or Ag that is beyond divalent, the gap in r²SCAN was typically 45 to 65% narrower than HSE06's, which may itself be too wide."], "caution": "Some of these results are doubtful; see the notes after them.", "values": {"mean_surface_energy_J_per_m2": null, "ionisation_energy_eV": null, "electron_affinity_eV": null}, "structure": {"origin_choice": 2, "cell": {"a": 5.706, "c": 9.391}, "sites": [["Ca", "4a", 0, 0.25, 0.125], ["Cu", "8d", 0, 0, 0.5], ["O", "16f", 0.1423, 0.0246, 0.3257]], "relaxed_in": "r²SCAN", "starting_structure": "a calculated one from the Materials Project", "slab": {"atoms": 112, "thickness_A": 19.7, "surface_cell": {"a": 6.19, "b": 10.17, "gamma": 99.6}}}, "ground_state": {"method": "r²SCAN", "program": "dft", "energy_above_hull_meV_per_atom": 0, "magnetic_order": "none"}, "notes_on_the_results": {"notes": ["As cut, the slab has an electric field inside, from a polar cut or from charge that passes between its sides, and it wasn't relaxed. Another termination of this face needn't have one. Such a field tilts a slab's levels, and makes its energy depend on its thickness. So its figures are unreliable, and none is given as a value.", "The remaining notes are on the crystal's structure and ground state.", "Learned potentials relaxed some other structures of this formula and put them higher, and DFT didn't calculate them, so one may still be lower."], "on_the_method": {"known_error": "None applies, since it gives no value."}}, "run_times": {"this_property": ["The learned potential PET-OMat, first guess at the structure, which DFT may not use (14 atoms): 9 s on 4 vCPUs (AMD EPYC).", "The learned potential PET-OMat, screening and relaxations of candidate slabs, 3 runs (at most 128 atoms): from 2.2 min (1 face) to 7.4 min (12 faces) on 16 vCPUs (AMD EPYC), summing to 12 min.", "r²SCAN single point, 30 runs: from 17 s (14 atoms, 210 k-points) to 14 min (140 atoms, 54 k-points, cell with vacuum) on 16 vCPUs, summing to 2.0 h.", "r²SCAN single point (70 atoms, 54 k-points, cell with vacuum): 9 s on one H100 GPU.", "r²SCAN single point, 4 runs: from 19 s (14 atoms, 225 k-points) to 2.9 min (14 atoms, 1,260 k-points) on 4 vCPUs, summing to 4.1 min.", "r²SCAN relaxation in a fixed cell, 10 runs (cell with vacuum): from 64 s (84 atoms, 9 k-points, 7 steps) to 9.9 min (70 atoms, 24 k-points, 7 steps) on 16 vCPUs (AMD EPYC), summing to 43 min.", "HSE06 single point with band energies (14 atoms, 5×5×5 k-mesh, bands at 2 k-points): 44 s on 16 vCPUs (AMD EPYC).", "r²SCAN single point with band energies (14 atoms, 5×5×5 k-mesh, bands at 1 k-point): 9 s on 4 vCPUs (AMD EPYC).", "r²SCAN single point with band energies, 3 runs (140 atoms, cell with vacuum): from 3.6 min (15 k-points, bands at 17 k-points) to 15 min (45 k-points, bands at 17 k-points) on 16 vCPUs (AMD EPYC), summing to 25 min.", "HSE06 single point, unfinished (70 atoms, 8 k-points, cell with vacuum): 5.0 h on 16 vCPUs (AMD EPYC).", "HSE06 single point, 3 runs (84 atoms, cell with vacuum): from 24 min (4 k-points) to 1.7 h (8 k-points) on 32 vCPUs (AMD EPYC), summing to 2.8 h.", "Together these used 225 vCPU-hours and 9 s of an H100.", "These runs were for 8 cuts of its faces together."]}}